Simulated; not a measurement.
{"formula": "Cu2Al3", "space_group": "P-3m1", "property": "core-level binding energy in X-ray photoemission", "of": {"line": "Cu 2p3/2"}, "method": {"name": "HSE06 without the valence electrons' spin–orbit coupling, with a core electron lifted to the Fermi level on one atom in a supercell of 40 atoms, and the valence electrons relaxed (ΔSCF)", "program": "dft", "known_error": "In our tests without moments, this calculation in HSE06 put 15 measured lines of elements past Ti too low by 0.4 to 2.8 eV, so only differences between one element's crystals should be set against measurements."}, "notes": ["The energies are the calculation's own, with no measured line to set their scale. In the supercell, the DFT code's search for a lower state of the electrons was off. Satellites, vibrations and surfaces are left out."], "values": {"binding_energy_from_the_fermi_level_eV": 932.16, "counted_from": "the Fermi level"}, "structure": {"cell": {"a": 4.1, "c": 4.995}, "sites": [["Cu", "2d", "1/3", "2/3", 0.16], ["Al", "1a", 0, 0, 0], ["Al", "2d", "1/3", "2/3", 0.65]], "relaxed_in": "r²SCAN", "starting_structure": "a calculated one from the Materials Project"}, "ground_state": {"method": "r²SCAN", "program": "dft", "energy_above_hull_meV_per_atom": 30, "magnetic_order": "none"}, "notes_on_the_results": {"notes": ["The same calculation in plain r²SCAN gives 937.58 eV. Part of that difference is the core's own, and alike in all of the element's crystals."]}, "run_times": {"this_property": ["HSE06 single point (5 atoms, 8×8×8 k-mesh): 26 s on 16 vCPUs (AMD EPYC).", "HSE06 ΔSCF core-level binding energy from a ground state and a spin-polarised core-hole run (40 atoms, 4×4×4 k-mesh): 11 min on 32 vCPUs (AMD EPYC).", "r²SCAN single point (5 atoms, 8×8×8 k-mesh): 4 s on 4 vCPUs (Intel Xeon).", "r²SCAN ΔSCF core-level binding energy from a ground state and a spin-polarised core-hole run (40 atoms, 4×4×4 k-mesh): 1.7 min on 16 vCPUs (AMD EPYC).", "Together these used 6.2 vCPU-hours."]}}